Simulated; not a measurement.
{"formula": "C22H24Cl2Cu2F2N4O12", "space_group": "P-1", "property": "relaxed structure and formation energy", "method": {"name": "r²SCAN+rVV10", "program": "dft", "known_error": "On molecular and organic crystals with hydrogen in our tests, none with a Hubbard U, it put 14 formation energies 0.1 eV per atom below their measured enthalpies, and made volumes 5% too small, on average. Its competing phases and elements may have used any of our builds. Put on one zero, their energies agreed within 0.13 meV per atom in nine of ten, but about one magnetic run in fifty ended in another state."}, "notes": ["The hull is built from a list of measured and predicted phases of these elements, in the same method. Most of those were relaxed by a learned potential and then loosely by DFT, which in a few left the potential's cell as it was.", "In our tests the cohesive energies of 22 transition metals missed by 0.4 eV per atom on average, and a compound carries its elements' errors in proportion.", "The formation energy leaves out zero-point energy, which matters with so much hydrogen.", "The cohesive energy is relative to free atoms, and not to free molecules.", "An organic compound can lie far above the hull and still keep, since its bonds change only over high barriers.", "The groups are judged by their atoms' distances, and leave out bonds to metals.", "A label such as N1 counts that element's sites, in the structure's order.", "Our list of phases has no other structure of this formula, so none was compared.", "r²SCAN binds monovalent Cu in oxides too weakly against divalent Cu and the metal, by about 0.1 eV for each Cu atom in our test against measurement. So it makes Cu₂O unstable against CuO and Cu, though the real one is stable.", "Without a U, the gap in r²SCAN+rVV10 of a compound with moments on an open d shell can be several times too narrow.", "r²SCAN+rVV10 can choose the wrong magnetic order, or give one to a crystal that really has none."], "caution": "Some of these results are doubtful; see the notes after them.", "structure": {"cell": {"a": 7.707, "b": 8.056, "c": 10.515, "alpha": 100.87, "beta": 96.95, "gamma": 96.69}, "sites": [["N", "2i", 0.0971, 0.3075, 0.2283], ["N", "2i", 0.1976, 0.8992, 0.7669], ["H", "2i", 0.0228, 0.6951, 0.1675], ["H", "2i", 0.0686, 0.2014, 0.696], ["H", "2i", 0.0687, 0.4488, 0.4139], ["H", "2i", 0.0913, 0.5385, 0.7194], ["H", "2i", 0.0646, 0.8338, 0.5778], ["H", "2i", 0.1374, 0.7208, 0.3292], ["H", "2i", 0.1994, 0.9991, 0.3363], ["H", "2i", 0.2486, 0.7232, 0.6024], ["H", "2i", 0.316, 0.4901, 0.2909], ["H", "2i", 0.3388, 0.8208, 0.1432], ["H", "2i", 0.4449, 0.9777, 0.7277], ["H", "2i", 0.4157, 0.5025, 0.7851], ["Cu", "2i", 0.0168, 0.9038, 0.8712], ["C", "2i", 0.0128, 0.6236, 0.6759], ["C", "2i", 0.0538, 0.7793, 0.264], ["C", "2i", 0.1377, 0.7706, 0.6462], ["C", "2i", 0.2532, 0.3757, 0.2196], ["C", "2i", 0.2932, 0.1792, 0.0082], ["C", "2i", 0.348, 0.9954, 0.7947], ["C", "2i", 0.3586, 0.3131, 0.1192], ["C", "2i", 0.3649, 0.6555, 0.9635], ["C", "2i", 0.4023, 0.1306, 0.9114], ["C", "2i", 0.4248, 0.784, 0.0715], ["C", "2i", 0.4679, 0.6048, 0.8687], ["O", "2i", 0.1311, 0.102, 0.9952], ["O", "2i", 0.1471, 0.9369, 0.2487], ["O", "2i", 0.2547, 0.0834, 0.5146], ["O", "2i", 0.2962, 0.3862, 0.5648], ["O", "2i", 0.4487, 0.2377, 0.4067], ["O", "2i", 0.4737, 0.7628, 0.3681], ["Cl", "2i", 0.3828, 0.2373, 0.5297], ["F", "2i", 0.1976, 0.5738, 0.9511]], "relaxed_in": "r²SCAN+rVV10", "before_relaxation": {"source": "a measured one from the Crystallography Open Database", "space_group": "P-1", "cell": {"a": 7.812, "b": 8.413, "c": 10.814, "alpha": 103.13, "beta": 96.27, "gamma": 97.57}, "sites": [["N", "2i", 0.1008, 0.2997, 0.23], ["N", "2i", 0.198, 0.8963, 0.7721], ["H", "2i", 0.0062, 0.7136, 0.179], ["H", "2i", 0.0391, 0.1924, 0.6891], ["H", "2i", 0.0661, 0.4279, 0.4054], ["H", "2i", 0.0694, 0.5502, 0.7056], ["H", "2i", 0.086, 0.8177, 0.5869], ["H", "2i", 0.1355, 0.7351, 0.3053], ["H", "2i", 0.178, 0.993, 0.315], ["H", "2i", 0.2396, 0.724, 0.6197], ["H", "2i", 0.3024, 0.4645, 0.2821], ["H", "2i", 0.3579, 0.8117, 0.13], ["H", "2i", 0.4248, 0.9735, 0.7412], ["H", "2i", 0.4281, 0.5201, 0.7997], ["Cu", "2i", 0.0149, 0.9068, 0.8723], ["C", "2i", 0.0077, 0.6295, 0.6745], ["C", "2i", 0.0536, 0.7862, 0.2611], ["C", "2i", 0.14, 0.7689, 0.6512], ["C", "2i", 0.2534, 0.368, 0.2206], ["C", "2i", 0.2955, 0.1735, 0.0123], ["C", "2i", 0.3459, 0.9911, 0.7995], ["C", "2i", 0.357, 0.3063, 0.1204], ["C", "2i", 0.3728, 0.6586, 0.9626], ["C", "2i", 0.4006, 0.1256, 0.9157], ["C", "2i", 0.4304, 0.7847, 0.0683], ["C", "2i", 0.4725, 0.609, 0.8693], ["O", "2i", 0.1343, 0.0926, 0.9999], ["O", "2i", 0.1394, 0.9372, 0.2437], ["O", "2i", 0.2525, 0.0916, 0.5236], ["O", "2i", 0.2965, 0.3775, 0.5673], ["O", "2i", 0.4365, 0.2247, 0.4146], ["O", "2i", 0.4826, 0.7572, 0.3687], ["Cl", "2i", 0.3772, 0.2353, 0.535], ["F", "2i", 0.2068, 0.5749, 0.951]]}}, "values": {"formation_energy_eV_per_atom": -0.242, "energy_above_hull_meV_per_atom": 488, "cohesive_energy_eV_per_atom": 4.53, "band_gap_eV": 1.85, "gap_is_direct": false, "least_direct_gap_eV": 1.86, "density_g_per_cm3": 2.04, "volume_Å3_per_atom": 9.26, "magnetic_order": "antiferromagnetic", "kind_of_order_is_decided_in_this_method": true, "net_moment_μB_per_formula_unit": 0.0, "covalent_groups_of_non_metals_per_formula_unit": {"C20H16F2N4O2": 1, "CH4O": 2, "ClO4": 2}, "dimensions_of_bonding": 0, "is_polar": false, "nearest_neighbours_Å": {"H–O": 0.98, "H–C": 1.09, "N–C": 1.28, "C–O": 1.31, "C–F": 1.36, "C–C": 1.38, "O–Cl": 1.45, "N–Cu": 1.87}, "neighbours": {"N1 and N2": "2 C (1 at 1.28 to 1.29 and 1 at 1.46 to 1.47 Å) (125° apart) and 1 Cu at 1.87 to 1.88 Å", "H1, H2, H3, H4, H5, H6, H8, H9, H10, H11 and H12": "1 C at 1.09 to 1.10 Å", "H7": "1 O at 0.98 Å, facing 1 O at 1.85 Å (O–H···O 166°)", "Cu": "2 N at 1.87 and 1.88 Å and 3 O (1 at 1.91, 1 at 1.92 and 1 at 2.33 Å) [CuN₂O₃ square pyramid]", "C1 and C3": "2 H at 1.09 to 1.10 Å (109° apart), 1 N at 1.46 to 1.47 Å and 1 C at 1.54 Å (N–C–C 109 to 110°)", "C2": "3 H at 1.09 Å and 1 O at 1.43 Å", "C4 and C6": "1 H at 1.09 Å, 1 N at 1.28 to 1.29 Å and 1 C at 1.46 Å (N–C–C 125°)", "C5": "1 O at 1.31 Å and 2 C at 1.42 and 1.43 Å", "C7 and C9": "3 C at 1.40 to 1.46 Å", "C8": "1 F at 1.36 Å and 2 C at 1.38 Å", "C10 and C11": "1 H at 1.09 Å and 2 C at 1.38 to 1.40 Å (C–C–C 119 to 120°)", "O1": "1 C at 1.31 Å and 2 Cu at 1.91 and 1.92 Å", "O2": "1 H at 0.98 Å, 1 C at 1.43 Å and 1 Cu at 2.33 Å (C–O–Cu 115°)", "O3, O4, O5 and O6": "1 Cl at 1.45 to 1.46 Å", "Cl": "4 O (3 at 1.45 and 1 at 1.46 Å)", "F": "1 C at 1.36 Å"}, "shortest_distances_of_other_pairs_Å": {"Cu–Cu": 2.91}, "lowest_mixture_of_other_formulas": [{"formula": "NH4HCO3", "space_group": "Pccn", "share_of_atoms": 0.294, "formation_energy_eV_per_atom": -0.965, "structure_is_from": "the Materials Project"}, {"formula": "C", "share_of_atoms": 0.265}, {"formula": "NH4Cl", "space_group": "P-43m", "share_of_atoms": 0.176, "formation_energy_eV_per_atom": -0.706, "structure_is_from": "the Materials Project"}, {"formula": "(H3O)F", "space_group": "Pnma", "share_of_atoms": 0.147, "formation_energy_eV_per_atom": -1.363, "structure_is_from": "the Materials Project"}, {"formula": "CO2", "space_group": "Pa-3", "share_of_atoms": 0.088, "formation_energy_eV_per_atom": -1.384, "structure_is_from": "the Materials Project"}, {"formula": "Cu", "share_of_atoms": 0.029}], "energy_above_that_mixture_meV_per_atom": 488}, "measured": ["Measured at an unlisted temperature: a = 7.812 Å, b = 8.413 Å, c = 10.814 Å, α = 103.13°, β = 96.27° and γ = 97.57° (Acta Crystallographica E, 2007; COD 2215972). The relaxed volume is 7.2% smaller. In the measured cell, the relaxed fractional coordinates put every atom but H within 0.18 Å of its measured place, and every H within 0.31 Å. A measured place of H is often rough, above all where it was found with X-rays, which hardly see H and put it too near the atom that it is bonded to. One Cl atom's 4 nearest O in the measured crystal lie at a mean of 1.42 Å, and in the relaxed one the same atoms lie at a mean of 1.45 Å. Either the calculation or the measurement may be at fault, since published coordinates are often much less sure than the cell."], "notes_on_the_results": {"notes": ["DFT reaches this structure both by itself and after a learned potential has taken the relaxation's first steps. No distortion of lower symmetry was looked for, except any that an order of spins or orbitals brings, so the crystal may be unstable against one.", "Some of its opposed spins lie within one molecule or ion, so they may only be paired there, with no long-range order.", "Its volume ends 7% smaller than in the measured structure from which it began. The calculation leaves out thermal and zero-point expansion.", "Through its 2 N and 3 O, Cu shares an edge with 1 Cu. Through its 4 O, Cl shares no corner. That count leaves out C and F.", "The strongest bonds, judged by their lengths, form separate Cu₂C₂₂O₄N₄H₂₄F₂ and ClO₄ groups, and the shortest contact between those is H–O at 1.85 Å. Between atoms other than H it is O–O at 2.80 Å.", "The formation energy is relative to N₂ molecules, H₂ molecules, fcc Cu, graphite, O₂ molecules, Cl₂ molecules and F₂ molecules.", "The band gap is indirect, from the zone-boundary point k = (0.5, −0.5, 0.5) to the zone-boundary point k = (0.5, 0, −0.5). The least direct gap lies at the zone-boundary point k = (0.5, −0.5, 0.5). Here k is in the reciprocal axes of the conventional cell."]}, "run_times": {"relaxation_and_ground_state": ["The learned potential PET-MAD, first guess at the structure, which DFT may not use (68 atoms): 37 s on 4 vCPUs (Intel Xeon).", "r²SCAN+rVV10 single point, 25 runs: from 9 s (68 atoms, 12 k-points, spin-polarised, light settings) to 87 s (136 atoms, 6 k-points, spin-polarised, light settings) on 16 vCPUs, summing to 8.9 min.", "r²SCAN+rVV10 relaxation, 8 runs (68 atoms): from 22 s (18 k-points, spin-polarised, 2 steps) to 3.7 min (18 k-points, spin-polarised, 14 steps) on 16 vCPUs (Intel Xeon), summing to 14 min.", "r²SCAN+rVV10 single point with band energies, 2 runs (68 atoms, 72 k-points, spin-polarised): 2.6 min (bands at 29 k-points) and 5.2 min (bands at 82 k-points) on 16 vCPUs (Intel Xeon).", "Together these used 8.2 vCPU-hours."]}}